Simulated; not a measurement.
{"formula": "HfV6Ga6", "space_group": "Immm", "property": "magnetic ground state among collinear orders", "method": {"name": "r²SCAN", "program": "dft", "known_error": "On metals of V to Ni other than oxides and halides in our tests, it told rightly whether a magnet has a net moment or is an antiferromagnet in 82 of 96, made strong magnets' net moments 14% too large on average, and gave moments to 13 of 22 that have no magnetic order. Its competing phases and elements may have used any of our builds. Put on one zero, their energies agreed within 0.13 meV per atom in nine of ten, but about one magnetic run in fifty ended in another state."}, "notes": ["The moments are spins alone, and a site's is that within a sphere whose radius is about 0.4 of its atom's shortest bond.", "A label such as V1 counts that element's sites, in the structure's order.", "The values with spin–orbit coupling rest on a further run, with no atom moved and the spins started along c. All the others leave it out.", "Moments that are too large can reverse the polarisation's sign, as they do in iron.", "In our tests r²SCAN made most magnetic metals' net moments too large, a few by over half. A weak moment can be several times too large, and even a large one may not be real."], "caution": "Some of these results are doubtful; see the notes after them.", "structure": {"cell": {"a": 5.156, "b": 8.824, "c": 8.859}, "sites": [["Hf", "2a", 0, 0, 0], ["V", "4j", 0.5, 0, 0.2428], ["V", "8k", 0.25, 0.25, 0.25], ["Ga", "4g", 0, 0.337, 0], ["Ga", "4h", 0, 0.3284, 0.5], ["Ga", "4i", 0, 0, 0.3139]], "relaxed_in": "r²SCAN", "starting_structure": "a calculated one from the Alexandria database"}, "values": {"magnetic_order": "ferrimagnetic", "kind_of_order_is_decided_in_this_method": false, "net_moment_μB_per_formula_unit": 0.79, "magnetisation_T": 0.046, "site_moments_μB": {"Hf": -0.04, "V1": -1.19, "V2": 0.8}, "spin_polarisation_at_fermi_level_percent": -14, "with_spin_orbit": {"sizes_of_spin_moments_μB": {"V": {"from": 0.81, "to": 1.18}}, "net_spin_moment_μB_per_formula_unit": 0.9}, "without_it_on_the_same_k_points": {"sizes_of_spin_moments_μB": {"V": {"from": 0.82, "to": 1.18}}, "net_spin_moment_μB_per_formula_unit": 0.9}, "list_of_orders": [{"order": "the ground state's order (spins opposed in all of the V1–V2 pairs at 2.54 Å, none of the V2–V2 pairs at 2.55 Å, none of the V1–V1 pairs at 4.29 Å and none of the V2–V2 pairs at 4.39 Å)", "energy_meV_per_magnetic_atom": -28}, {"order": "spins opposed in half of the V1–V2 pairs at 2.54 Å, all of the V2–V2 pairs at 2.55 Å, none of the V1–V1 pairs at 4.29 Å and all of the V2–V2 pairs at 4.39 Å", "energy_meV_per_magnetic_atom": -26}, {"order": "spins opposed in all of the V1–V2 pairs at 2.54 Å, none of the V2–V2 pairs at 2.55 Å, all of the V1–V1 pairs at 4.29 Å and none of the V2–V2 pairs at 4.39 Å (0.6 to 1.0 μB on V)", "energy_meV_per_magnetic_atom": -26}, {"order": "no moments", "energy_meV_per_magnetic_atom": 0}]}, "ground_state": {"method": "r²SCAN", "program": "dft", "energy_above_hull_meV_per_atom": 91}, "notes_on_the_results": {"notes": ["By their coarse meshes of k-points, the list's energies can be several meV off.", "The polarisation is averaged over about 0.1 eV, and is negative since it favours the minority spin.", "The magnetic order is undecided, since the lowest states are too close to rank with confidence. One of them has opposed spins and no net moment, and the values are for another. Spins are opposed in all of the V1–V2 pairs at 2.56 Å and in none of the V2–V2 pairs at 2.58 Å.", "This is the lowest state found from 15 collinear starts. The list's distances and energies, per V, are from rougher runs with fewer k-points, on the structure relaxed from parallel spins. With the two compared states relaxed and with the full k-points, this state lies 32 meV per V below the state without moments. The list leaves out further states, from −19.1 up."]}}